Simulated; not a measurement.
{"formula": "CsLiUCl5", "space_group": "C2/c", "property": "Bader charges", "method": {"name": "r²SCAN+U (U = 1 eV on uranium), with Bader's analysis of the density", "program": "our DFT code", "known_error": "In our tests on over 100 crystals, our DFT code's and VASP's mean charges of an element differed by 0.01 e in the median, and by about 0.3 e at most, in perchlorates, where our DFT code's match a calculation with all the electrons."}, "notes": ["Sites are numbered by element in the order of the structure's list, and are given only where an element's atoms differ by 0.05 e or more.", "A Bader charge is not an oxidation state: in a salt it's usually smaller, and in an alloy it also counts how the atoms share the space.", "Our own script averages the atoms' charges, and gives any maximum of the density on a bond between two like atoms of a non-metal or metalloid to those atoms.", "The values leave out spin–orbit coupling.", "The remaining notes are on the crystal's structure and ground state.", "The ground state's moments on uranium are the spins alone, without the orbital moments that spin–orbit coupling brings. The real moments on uranium, and their order, may be quite different, or they may vanish.", "In our tests on UO₂, CeO₂ and CeF₃, the gap in r²SCAN+U was about 1 to 3 eV too narrow (against the measured gaps in Chen and Kaltsoyannis, J. Phys. Chem. C 126, 11426, 2022; Lukens et al., Chemical Science, 2023; and Itoh et al., Journal of Luminescence, 2009).", "With spin–orbit coupling a gap in r²SCAN+U is usually too narrow, so it needn't be nearer the real one than the gap without.", "r²SCAN+U can choose the wrong magnetic order, or give one to a crystal that really has none."], "caution": "The crystal's structure or ground state is in some doubt; see the notes after the results.", "structure": {"cell": {"a": 9.248, "b": 12.484, "c": 10.362, "beta": 112.81}, "sites": [["Cs", "4e", 0, 0.3476, 0.25], ["Li", "4e", 0, 0.6915, 0.25], ["U", "4a", 0, 0, 0], ["Cl", "4e", 0, 0.0772, 0.25], ["Cl", "8f", 0.1004, 0.2021, 0.6095], ["Cl", "8f", 0.1949, 0.4258, 0.9176]], "relaxed_in": "r²SCAN+U (U = 1 eV on uranium)", "starting_structure": "a calculated one from the Alexandria database"}, "values": {"mean_charges_e": {"Cs": 0.89, "Li": 0.91, "U": 2.15, "Cl": -0.79}, "charges_of_unlike_sites_e": {"Cl1": -0.75, "Cl2": -0.8, "Cl3": -0.8}, "mean_basin_volumes_Å3": {"Cs": 39.6, "Li": 3.9, "U": 21.8, "Cl": 37.8}}, "ground_state": {"method": "r²SCAN+U", "program": "our DFT code", "energy_above_hull_meV_per_atom": 41, "magnetic_order": "ferromagnetic", "kind_of_order_is_decided_in_this_method": false}, "notes_on_the_results": {"notes": ["The basins leave out 8% of the cell, where the density is under 0.001 electrons per bohr³.", "The remaining notes are on the crystal's structure and ground state.", "The magnetic order is undecided, since the lowest states are too close to rank with confidence."]}, "run_times": {"this_property": ["Our DFT code, r²SCAN+U single point with Bader charges (16 atoms, 96 k-points, spin-polarised): 90 s on 16 vCPUs (Intel Xeon)."]}}